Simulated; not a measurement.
{"formula": "GaTiV2O6", "space_group": "R3", "property": "band gap and magnetic moments under pressure", "method": {"name": "r²SCAN+U (U = 1.4 eV on Ti and 1 eV on V), from cells of slightly less and more volume with the shape and atoms relaxed, at 0 K", "program": "dft", "known_error": "In our tests of r²SCAN on nine mostly stiff crystals without moments, the gap's dE/d ln V was on average 1.0 eV from the measured one and its dE/dP 7 meV per GPa, though a soft crystal's error per GPa can be many times that, and those tests say nothing of a magnet's slopes."}, "notes": ["The remaining notes are on the crystal's structure and ground state.", "In our tests on oxides, the gap in r²SCAN with a U missed measured ones by 0.5 eV on average, and was about as often too wide as too narrow.", "r²SCAN+U can choose the wrong magnetic order, or give one to a crystal that really has none."], "caution": "Some of these results are doubtful; see the notes after them.", "structure": {"cell": {"a": 5.056, "c": 13.846}, "sites": [["Ga", "3a", 0, 0, 0], ["Ti", "3a", 0, 0, 0.4986], ["V", "3a", 0, 0, 0.2951], ["V", "3a", 0, 0, 0.7943], ["O", "9b", 0.0275, 0.6794, 0.5624], ["O", "9b", 0.0431, 0.3583, 0.0597]], "relaxed_in": "r²SCAN+U (U = 1.4 eV on Ti and 1 eV on V)", "starting_structure": "a calculated one from the Alexandria database"}, "values": {"gap_slope_with_pressure_meV_per_GPa": -1.4, "gap_slope_with_log_volume_eV": 0.28, "least_direct_gap_slope_with_log_volume_eV": 0.2, "log_moment_slope_with_log_volume": 0.23, "hydrostatic_bulk_modulus_GPa": 208}, "ground_state": {"method": "r²SCAN+U", "program": "dft", "energy_above_hull_meV_per_atom": 62, "band_gap_eV": 0.52, "magnetic_order": "antiferromagnetic"}, "notes_on_the_results": {"notes": ["With 2% less and more volume (steps of 0.02 in ln V), and the shape and atoms relaxed, in the same magnetic order, the pressure changes by +4.38 and −3.94 GPa, which is a bulk modulus of 208 GPa. Each 1% of volume changes a by 0.32% and c by 0.36%.", "The r²SCAN+U gap changes by −5 meV when squeezed and by +6 meV when stretched, so dE/d ln V is 0.28 eV and dE/dP is −1.4 meV per GPa.", "The least direct gap changes by −3 meV when squeezed and by +5 meV when stretched, so its dE/d ln V is 0.20 eV and its dE/dP is −1.0 meV per GPa.", "The integral of the spin density's size, which is 0.50 μB per atom, changes by −0.46% when squeezed and by +0.44% when stretched, so d ln m/d ln V is 0.23.", "A slope of under 1 eV in the volume is within the method's error, so even its sign is unsure."]}, "run_times": {"this_property": ["r²SCAN+U relaxation in a fixed cell, 5 runs (20 atoms, 242 k-points, spin-polarised): from 27 s (3 steps) to 49 s (4 steps) on 16 vCPUs, summing to 3.2 min.", "r²SCAN+U single point with band energies, 3 runs (20 atoms, 242 k-points, bands at 32 k-points, spin-polarised): 17 to 21 s each on 16 vCPUs (AMD EPYC), summing to 57 s.", "Together these used 67 vCPU-minutes."]}}